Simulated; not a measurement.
{"formula": "KSiH3", "space_group": "Pnma", "property": "relaxed structure and formation energy", "method": {"name": "r²SCAN", "program": "dft", "known_error": "On compounds other than oxides and halides in our tests, it missed measured formation enthalpies by 0.06 eV per atom and volumes by 1.6% on average. Its competing phases and elements may have used one too. Put on one zero, their energies agreed within 0.13 meV per atom in nine of ten, but about one magnetic run in fifty ended in another state."}, "notes": ["The hull is built from a list of measured and predicted phases of these elements, in the same method. Most of those were relaxed by a learned potential and then loosely by DFT, which in a few left the potential's cell as it was.", "The formation energy leaves out zero-point energy, which matters with so much hydrogen.", "A label such as H1 counts that element's sites, in the structure's order.", "The formation energy is relative to bcc K, diamond Si and H₂ molecules.", "Our list of phases has no other structure of this formula, so none was compared.", "The gap in r²SCAN is typically 20 to 30% too narrow, by our tests."], "structure": {"cell": {"a": 8.761, "b": 5.343, "c": 6.832}, "sites": [["K", "4c", 0.188, 0.25, 0.1529], ["Si", "4c", 0.0463, 0.25, 0.6533], ["H", "4c", 0.3745, 0.25, 0.8051], ["H", "8d", 0.0794, 0.0408, 0.8033]], "relaxed_in": "r²SCAN", "before_relaxation": {"source": "a measured one from the Crystallography Open Database", "space_group": "Pnma", "cell": {"a": 8.8, "b": 5.416, "c": 6.823}, "sites": [["K", "4c", 0.1857, 0.25, 0.1579], ["Si", "4c", 0.0515, 0.25, 0.6541], ["H", "4c", 0.3899, 0.25, 0.8352], ["H", "8d", 0.0839, 0.0689, 0.8021]]}}, "values": {"formation_energy_eV_per_atom": -0.187, "energy_above_hull_meV_per_atom": 40, "cohesive_energy_eV_per_atom": 2.69, "band_gap_eV": 2.7, "gap_is_direct": true, "least_direct_gap_eV": 2.7, "density_g_per_cm3": 1.46, "volume_Å3_per_atom": 15.99, "magnetic_order": "none", "dimensions_of_bonding": 3, "is_polar": false, "nearest_neighbours_Å": {"Si–H": 1.53, "K–H": 2.76}, "neighbours": {"K": "9 H at 2.76 to 2.92 Å", "Si": "3 H (1 at 1.53 and 2 at 1.54 Å) [SiH₃, with angles of 93 and 94°]", "H1": "1 Si at 1.53 Å and 3 K (1 at 2.88 and 2 at 2.92 Å)", "H2": "1 Si at 1.54 Å and 3 K (1 at 2.76, 1 at 2.80 and 1 at 2.83 Å)"}, "shortest_distances_of_other_pairs_Å": {"Si–Si": 3.49, "K–Si": 3.54}, "lowest_mixture_of_other_formulas": [{"formula": "K2SiH6", "space_group": "Fm-3m", "share_of_atoms": 0.9, "formation_energy_eV_per_atom": -0.252, "structure_is_from": "Alexandria"}, {"formula": "Si", "share_of_atoms": 0.1}], "energy_above_that_mixture_meV_per_atom": 40}, "measured": ["Measured at an unlisted temperature: a = 8.800 Å, b = 5.416 Å and c = 6.823 Å (Mundt et al., Zeitschrift für anorganische und allgemeine Chemie 572, 75, 1989; COD 1541281). The relaxed volume is 1.7% smaller. In the measured cell, the relaxed fractional coordinates put every atom but H within 0.05 Å of its measured place, and every H within 0.25 Å. A measured place of H is often rough, above all where it was found with X-rays, which hardly see H and put it too near the atom that it is bonded to.", "Measured: volume 16.26 Å³/atom (diffraction)."], "notes_on_the_results": {"notes": ["DFT reaches this structure both by itself and after a learned potential has taken the relaxation's first steps. No distortion of lower symmetry was looked for, except any that an order of spins or orbitals brings, so the crystal may be unstable against one.", "The relaxed crystal is itself among the listed phases, one from the Materials Project, and the Materials Project or the COD lists a sample in its space group.", "No moments survive from a start with parallel spins.", "The band gap is direct, at Γ."]}, "run_times": {"relaxation_and_ground_state": ["r²SCAN single point, 2 runs (20 atoms, 36 k-points, spin-polarised): 12 to 14 s each on 4 vCPUs (Intel Xeon).", "r²SCAN relaxation (20 atoms, 36 k-points, 7 steps): 15 s on 16 vCPUs (AMD EPYC).", "r²SCAN relaxation, 3 runs (20 atoms): from 7 s to 27 s (both of those: 24 k-points, 5 steps) on 4 vCPUs (AMD EPYC), summing to 45 s.", "r²SCAN single point with band energies (20 atoms, 36 k-points, bands at 55 k-points): 11 s on 4 vCPUs (Intel Xeon 6975P-C).", "r²SCAN single point with band energies (20 atoms, 36 k-points, bands at 4 k-points): 3 s on 16 vCPUs (AMD EPYC).", "Together these used 10 vCPU-minutes."]}}